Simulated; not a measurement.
{"formula": "BiCuW2O8", "space_group": "P-1", "property": "orbital make-up of the electronic states", "method": {"name": "r²SCAN, with Löwdin's projections of the states", "program": "our DFT code", "known_error": "In our tests on 61 crystals, our DFT code and VASP agreed within 0.05 eV on a centre and 1 point on a share nine times in ten, but another choice of orbitals often changes a share by 10 to 60% of itself, and typically moves a centre by 0.1 eV, or by 0.3 for an early metal's d and 0.7 for a metal's p."}, "notes": ["Our DFT code projects the states on free atoms' orbitals, made orthogonal by Löwdin's method, and our own script averages over energy, so counts and shares are approximate.", "A shell's centre is the mean energy of the middle 80% of its filled states, over all its element's atoms, and its marks are the means around their 10% and 90% points. Its count includes its share of the bonds, so a formally empty shell has one too.", "What a shell has below the lowest energy that is counted, as in the 2s bands of N, O and F, is left out, so its count can be short.", "Energies are from the valence-band top, and states are counted down to −12 eV, or −17 for Bi 6s. A shell may have gaps between its marks, so its centre is a mean and needn't be a level. Weight in a distant band can pull a mark far out, and the centre too.", "The shares of the highest filled and the lowest empty state are means over any states that are degenerate with them. Those within 0.3 eV can differ, since a flatter band nearby can outweigh that state.", "The rest of the states lies in shells that aren't named, such as most elements' outer s, or in no orbital, as between the atoms. Most metals' empty p shells aren't projected on, so their neighbours' counts and shares take in part of that weight.", "These states are calculated without spin–orbit coupling, which would split Bi 6p and W 5d.", "The remaining notes are on the crystal's structure and ground state.", "A measured crystal that otherwise matches it is reported with a distortion to a lower symmetry, which the calculated one lacks.", "r²SCAN binds monovalent Cu in oxides too weakly against divalent Cu and the metal, by about 0.1 eV for each Cu atom in our test against measurement. So it makes Cu₂O unstable against CuO and Cu, though the real one is stable.", "r²SCAN puts Cu's and Ag's filled d levels too high, so such a compound's gap is typically 0.8 to 1.5 eV too narrow, and can close.", "With spin–orbit coupling a gap in r²SCAN is usually too narrow, so it needn't be nearer the real one than the gap without."], "structure": {"cell": {"a": 5.01, "b": 6.052, "c": 6.159, "alpha": 109.44, "beta": 92.07, "gamma": 112.5}, "sites": [["Bi", "1a", 0, 0, 0], ["Cu", "1f", 0.5, 0, 0.5], ["W", "2i", 0.2445, 0.477, 0.6669], ["O", "2i", 0.0032, 0.2539, 0.7758], ["O", "2i", 0.032, 0.6897, 0.6625], ["O", "2i", 0.4608, 0.2968, 0.5225], ["O", "2i", 0.5035, 0.2745, 0.0752]], "relaxed_in": "r²SCAN", "starting_structure": "a calculated one from the Alexandria database"}, "values": {"filled_shells": {"Bi 6s": {"electrons_per_atom": 1.8, "centre_eV": -9.83, "lower_mark_eV": -11.5, "upper_mark_eV": -2.5}, "Bi 6p": {"electrons_per_atom": 1.1, "centre_eV": -6.23, "lower_mark_eV": -7.8, "upper_mark_eV": -3.9}, "Cu 3d": {"electrons_per_atom": 9.6, "centre_eV": -0.77, "lower_mark_eV": -2.5, "upper_mark_eV": -0.3}, "W 5d": {"electrons_per_atom": 3.1, "centre_eV": -6.31, "lower_mark_eV": -7.8, "upper_mark_eV": -3.7}, "O 2p": {"electrons_per_atom": 4.9, "centre_eV": -4.86, "lower_mark_eV": -7.4, "upper_mark_eV": -3.0}}, "shares_within_0.3_eV_of_the_valence_band_top_percent": {"Cu 3d": 70, "O 2p": 13, "W 5d": 5, "the rest": 12}, "shares_within_0.3_eV_of_the_conduction_band_bottom_percent": {"W 5d": 59, "O 2p": 18, "Bi 6p": 14, "Cu 3d": 1, "the rest": 8}, "shares_of_the_highest_filled_state_percent": {"Cu 3d": 64, "O 2p": 18, "W 5d": 3, "Bi 6p": 1, "the rest": 14}, "shares_of_the_lowest_empty_state_percent": {"W 5d": 63, "Bi 6p": 14, "O 2p": 14, "the rest": 9}}, "ground_state": {"method": "r²SCAN", "program": "our DFT code", "energy_above_hull_meV_per_atom": 28, "magnetic_order": "none"}, "run_times": {"this_property": ["Our DFT code, r²SCAN single point with density of states (12 atoms, 150 k-points, 1,320-point k-mesh for the density of states): 32 s on 16 vCPUs (AMD EPYC)."]}}